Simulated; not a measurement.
{"formula": "BiNiTeO6", "space_group": "P-31c", "property": "surface energy and band edges", "of": {"face": "(1 0 -1 2)", "termination": "2 O, with 2 O at 0.18 Å and NiTe at 0.59 Å beneath it as cut"}, "method": {"name": "r²SCAN on a slab, with HSE06 for the band edges that are marked so", "program": "dft", "known_error": "Magnets with a gap are untested, and on ten faces of other crystals ionisation energies were on average 0.8 eV too low in r²SCAN and 0.4 eV off in HSE06, and up to 1.7 and 1.1 too low."}, "notes": ["The slab was started in the crystal's magnetic order, and no other was tried at the face.", "The band edges are the crystal's own, and leave out the face's states in the gap.", "The moments are sizes, for each element's outermost atoms, however deep those lie. Each is within a sphere whose radius is about 0.4 of its atom's shortest bond, so a change in that bond at the face changes the value by that alone.", "The cut breaks 5.8 Bi–O (2.35 to 2.38 Å), 2.9 Ni–O (1.89 Å) and 2.9 Te–O (1.95 Å) bonds per nm², for the two new faces together.", "The slab's atoms weren't shaken in DFT, so any distortion that orders the orbitals at the face may have been missed. In our tests with a U on six faces whose ions have a choice of orbitals, shaking lowered two surface energies, by 12 and 23%.", "The slab is bare and stoichiometric. A learned potential (PET-OMat) chose its cut and starting positions, from which r²SCAN relaxed it, with its middle held. A reconstruction may have been missed.", "The remaining notes are on the crystal's structure and ground state.", "r²SCAN can choose the wrong magnetic order, or give one to a crystal that really has none."], "caution": "Some of these results are doubtful; see the notes after them.", "values": {"surface_energy_J_per_m2": 0.83, "ionisation_energy_eV": 6.66, "electron_affinity_eV": 6.04, "ionisation_energy_hse06_eV": 7.48, "electron_affinity_hse06_eV": 5.63, "gap_at_face_eV": 0.38, "filled_surface_states_above_valence_top_eV": 0.24, "tensile_surface_stress_averaged_over_directions_N_per_m": 1.3, "outer_atoms_move_out_from_slab_middle_A": {"O": {"least": -0.09, "greatest": 0.03}}, "moment_within_spheres_of_topmost_atoms_μB": {"Ni": 0.82}, "their_moment_within_spheres_in_the_crystal_μB": {"Ni": 0.89}}, "structure": {"cell": {"a": 5.107, "c": 10.032}, "sites": [["Bi", "2b", 0, 0, 0], ["Ni", "2c", "1/3", "2/3", 0.25], ["Te", "2d", "2/3", "1/3", 0.25], ["O", "12i", 0.0025, 0.3713, 0.6429]], "relaxed_in": "r²SCAN", "starting_structure": "a calculated one from the Alexandria database", "slab": {"atoms": 108, "thickness_A": 19.7, "surface_cell": {"a": 5.19, "b": 13.28, "gamma": 91.0}}}, "ground_state": {"method": "r²SCAN", "program": "dft", "energy_above_hull_meV_per_atom": 0, "magnetic_order": "antiferromagnetic", "kind_of_order_is_decided_in_this_method": false}, "notes_on_the_results": {"notes": ["The surface energy isn't converged with thickness, or else the two slabs' spins or orbitals are in different states: a thinner slab gives 0.75 J/m².", "The surface stress isn't converged with thickness: a thinner slab gives 1.5 N/m.", "In r²SCAN+U (U = 2.4 eV on Ni) the crystal is a metal. Here it's relaxed and cut without the U, which our slabs keep only for closed shells, or for magnets with a clear gap. The slab's d or f electrons may still have settled in other orbitals than the crystal's, which isn't checked directly.", "The values leave out spin–orbit coupling, which takes the crystal's gap from 0.62 to 0.58 eV, and can move both band edges.", "The remaining notes are on the crystal's structure and ground state.", "The magnetic order is undecided, since the lowest states are too close to rank with confidence.", "The gap depends on the order: in r²SCAN and on the same k-points, another state, with a net moment of 1.0 μB per formula unit, has a gap that is 0.50 eV narrower.", "A distortion to a lower symmetry strains the crystal by up to 2.1% and shifts atoms by up to 0.08 Å, which is averaged out in the structure that is given.", "Without a U, the gap in r²SCAN of a compound with moments on an open d shell can be several times too narrow."]}, "run_times": {"this_property": ["The learned potential PET-OMat, first guess at the structure, which DFT may not use (18 atoms): 10 s on 4 vCPUs (AMD EPYC).", "The learned potential PET-OMat, screening and relaxations of candidate slabs, 4 runs: from 2.0 min (at most 96 atoms, 1 face) to 10 min (at most 96 atoms, 11 faces) on 16 vCPUs (AMD EPYC), summing to 19 min.", "r²SCAN relaxation in a fixed cell, 8 runs (spin-polarised, cell with vacuum): from 3.7 min (72 atoms, 10 k-points, 9 steps) to 11 min (72 atoms, 15 k-points, 27 steps) on 16 vCPUs (AMD EPYC), summing to 54 min.", "r²SCAN single point, 16 runs (spin-polarised): from 33 s (18 atoms, 144 k-points) to 6.7 min (108 atoms, 24 k-points, cell with vacuum) on 16 vCPUs (AMD EPYC), summing to 35 min.", "r²SCAN single point with band energies, 5 runs (spin-polarised): from 17 s (18 atoms, 108 k-points, bands at 1 k-point) to 12 min (108 atoms, 24 k-points, bands at 29 k-points, cell with vacuum) on 16 vCPUs (AMD EPYC), summing to 33 min.", "r²SCAN single point with band energies (18 atoms, 30 k-points, bands at 1 k-point, spin-polarised): 20 s on 4 vCPUs (AMD EPYC).", "HSE06 single point with band energies (18 atoms, 30 k-points, bands at 5 k-points, spin-polarised): 65 s on 16 vCPUs (AMD EPYC).", "HSE06 single point, 4 runs (8 k-points, spin-polarised, cell with vacuum): from 7.8 min (54 atoms) to 14 min (72 atoms) on 16 vCPUs (AMD EPYC), summing to 44 min.", "Together these used 50 vCPU-hours.", "These runs were for 4 cuts of its faces together."]}}